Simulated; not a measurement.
{"formula": "RhPd7Cu4", "space_group": "P-1", "property": "magnetic ground state among collinear orders", "method": {"name": "r²SCAN", "program": "dft", "known_error": "On metals with no moment on V to Ni or in an f shell in our tests, it told rightly whether a magnet has a net moment or is an antiferromagnet in 4 of 7, gave moments to 7 of 18 that have no magnetic order, and made weak magnets' moments several times too large. Its competing phases and elements may have used any of our builds. Put on one zero, their energies agreed within 0.13 meV per atom in nine of ten, but about one magnetic run in fifty ended in another state."}, "notes": ["The moments are spins alone, and a site's is that within a sphere whose radius is about 0.4 of its atom's shortest bond.", "A label such as Pd1 counts that element's sites, in the structure's order.", "r²SCAN can give a metal moments that are too large, or that the real one lacks, and can choose the wrong order."], "caution": "Some of these results are doubtful; see the notes after them.", "structure": {"cell": {"a": 4.698, "b": 5.357, "c": 7.085, "alpha": 78.8, "beta": 71.67, "gamma": 89.78}, "sites": [["Rh", "1a", 0, 0, 0], ["Pd", "1c", 0, 0.5, 0], ["Pd", "2i", 0.1695, 0.9171, 0.3399], ["Pd", "2i", 0.3284, 0.3354, 0.6596], ["Pd", "2i", 0.4982, 0.7503, 0.9978], ["Cu", "2i", 0.1662, 0.4161, 0.3343], ["Cu", "2i", 0.3335, 0.8325, 0.6666]], "relaxed_in": "r²SCAN", "starting_structure": "a calculated one from the Alexandria database"}, "values": {"magnetic_order": "ferromagnetic", "kind_of_order_is_decided_in_this_method": true, "net_moment_μB_per_formula_unit": 1.75, "magnetisation_T": 0.12, "site_moments_μB": {"Rh": 0.69, "Pd1": 0.1, "Pd2": 0.16, "Pd3": 0.13, "Pd4": 0.14, "Cu1": 0.04, "Cu2": 0.04}, "spin_polarisation_at_fermi_level_percent": -23, "list_of_orders": [{"order": "parallel spins", "energy_meV_per_magnetic_atom": 0}, {"order": "spins opposed in none of the Rh–Rh pairs at 4.70 Å, all at 5.36 Å and none at 7.09 Å", "energy_meV_per_magnetic_atom": 7.3}, {"order": "spins opposed in none of the Rh–Rh pairs at 4.70 Å, none at 5.36 Å and all at 7.09 Å", "energy_meV_per_magnetic_atom": 8.7}, {"order": "spins opposed in none of the Rh–Rh pairs at 4.70 Å, all at 5.36 Å and all at 7.09 Å", "energy_meV_per_magnetic_atom": 14.1}, {"order": "spins opposed in all of the Rh–Rh pairs at 4.70 Å, none at 5.36 Å and none at 7.09 Å (0.4 μB on Rh)", "energy_meV_per_magnetic_atom": 17.7}]}, "ground_state": {"method": "r²SCAN", "program": "dft", "energy_above_hull_meV_per_atom": 55}, "notes_on_the_results": {"notes": ["By their coarse meshes of k-points, the list's energies can be several meV off.", "The polarisation is averaged over about 0.1 eV, and is negative since it favours the minority spin.", "This is the lowest state found from ten collinear starts. The list's distances and energies, per Rh, are from rougher runs with fewer k-points, on the structure relaxed from parallel spins. With the two compared states relaxed and with the full k-points, the best other state lies 7.3 meV per Rh higher. The list leaves out further states, from +20 up.", "The ground state leaves out spin–orbit coupling, which is strong on Rh, and can change or remove the moments, and with them the order and any gap."]}}